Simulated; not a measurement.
{"formula": "BaMgSbF", "space_group": "P4/nmm", "property": "large polarons", "method": {"name": "r²SCAN+rVV10, by Fröhlich's model and Feynman's solution of it, from the band masses, the Born charges and the vibrations at Γ, with the response to a field in r²SCAN", "program": "dft", "known_error": "In our tests on six simple semiconductors and halides, the electrons' coupling lay within 20% of the value that follows from measurements in five (listed by Devreese, arXiv:cond-mat/0004497) and was half of it in CuCl (whose measured phonon we took from memory), and holes, edges of d or f bands and compounds of Pb, Bi or Po weren't tested."}, "notes": ["Spin–orbit coupling is left out. Where an edge is made of the levels of Sb, other than s levels, it can change that carrier's mass severalfold, and the other values change with the mass.", "Masses are in electron masses, at the polar phonons' energy from each band edge, and α is the Fröhlich coupling. The model leaves out short-range forces, which can trap a carrier whatever its α.", "The remaining notes are on the crystal's structure and ground state.", "The gap in r²SCAN+rVV10 is typically 20 to 30% too narrow, by our tests.", "With spin–orbit coupling a gap in r²SCAN+rVV10 is usually too narrow, so it needn't be nearer the real one than the gap without."], "structure": {"origin_choice": 2, "cell": {"a": 4.596, "c": 9.705}, "sites": [["Ba", "2c", 0.25, 0.25, 0.3616], ["Mg", "2a", 0.75, 0.25, 0], ["Sb", "2c", 0.25, 0.25, 0.8225], ["F", "2b", 0.75, 0.25, 0.5]], "relaxed_in": "r²SCAN+rVV10", "starting_structure": "a calculated one, made by putting other elements into a structure from the Materials Project or the Crystallography Open Database and relaxing it with the learned potential PET-OMat"}, "values": {"electron_frohlich_coupling": 1.29, "electron_polaron_binding_meV": 34, "electron_polaron_mass_m_e": 0.45, "hole_frohlich_coupling": null, "hole_polaron_binding_meV": null, "hole_polaron_mass_m_e": null, "mean_longitudinal_polar_phonon_meV": 26}, "ground_state": {"method": "r²SCAN+rVV10", "program": "dft", "energy_above_hull_meV_per_atom": 0, "magnetic_order": "none"}, "notes_on_the_results": {"notes": ["ε∞ is 6.31 and ε₀ is 13.6, and 1/ε∞ − 1/ε₀, as a mean over directions, is 0.0865. The longitudinal polar modes that screen most lie between 10 and 37 meV. One mean stands for them only roughly.", "Electrons, at Γ: the conductivity mass is 0.36, and α uses ⟨√m⟩² = 0.37. Summed over the polar modes, α is 1.29, and with a mean phonon of 26 meV the length √(ħ/2mω) is 19.9 Å. The polaron is bound by 33.7 meV, and its mass is 0.45.", "Holes, at Γ: their bands are flat in some direction, so they have no mass, and the model doesn't apply."]}, "run_times": {"this_property": ["r²SCAN+rVV10 finite-difference Γ-point phonons with their ground state (8 atoms, 72 k-points): 58 s on 16 vCPUs (Intel Xeon).", "r²SCAN DFPT permittivity and Born charges with their ground state (8 atoms, 72 k-points, 200-point k-mesh for the density and further k-points of its own for the field's response): 1.8 min on 4 vCPUs (AMD EPYC).", "r²SCAN+rVV10 single point with band energies (8 atoms, 75 k-points, bands at 49 k-points): 30 s on 4 vCPUs (Intel Xeon).", "Together these used 24 vCPU-minutes."]}}